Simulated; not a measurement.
{"formula": "Ba3Ho2P4S16", "space_group": "Pbcn", "property": "relaxed structure and ground state", "method": {"name": "B3LYP", "program": "our DFT code", "in_general": "The crystal is relaxed with density functional theory in our DFT code, a plane-wave PAW code, using B3LYP, a hybrid functional that was fitted to molecules, with a fifth of exact exchange, with spin. DFT starts from a learned potential's guess (PET-MAD or PET-OMat) where that lies near the starting structure, and from the starting structure too where the guess goes far. A few collinear magnetic orders are tried wherever a moment survives, and the relaxation keeps the starting symmetry unless such an order lowers it. All this is at 0 K, for perfectly ordered crystals, without zero-point energy, spin–orbit coupling, a Hubbard U or long-range dispersion forces. Here r²SCAN relaxes each crystal first and searches its magnetic orders. B3LYP then relaxes it again on a coarser k-mesh, and its energy is corrected to the usual mesh by the change that r²SCAN shows between the two. In HSE06, where we tested it, that leaves an error of about 2 meV per atom in an insulator, and up to 20 in a metal. Where both functionals give a crystal no moments and a gap of over 0.15 eV, and r²SCAN shows that the coarser mesh displaces its structure, that is corrected in the same way.", "caveats": ["Holding 4f in the core can leave false steps in formation energy against La and Lu, which keep it in the valence. We haven't measured them in B3LYP. A frozen 4f shell overstates the lanthanides' contraction. In our r²SCAN tests against measured cells, insulators' volumes were typically 2% too large with Pr or Nd and 1 to 2% too small with Dy to Tm, against 0.5% too large with Y, La or Lu.", "Our PAW files hold the 4f electrons of Ho in the core, as those of a trivalent ion, so its 4f moments and levels are left out unless a method treats that shell by name."]}, "notes": ["Ho is calculated as trivalent, with its 4f electrons held in the core, so their moment and levels are left out. Its PAW file is pslibrary's, regenerated by Quantum ESPRESSO 7.5's atomic code with an added f projector that was set by agreement with VASP.", "Holding 4f in the core can leave false steps in formation energy against La and Lu, which keep it in the valence. We haven't measured them in B3LYP. A frozen 4f shell overstates the lanthanides' contraction. In our r²SCAN tests against measured cells, insulators' volumes were typically 2% too large with Pr or Nd and 1 to 2% too small with Dy to Tm, against 0.5% too large with Y, La or Lu."], "structure": {"cell": {"a": 19.76, "b": 10.575, "c": 12.941}, "sites": [["Ba", "4c", 0, 0.1134, 0.25], ["Ba", "8d", 0.2254, 0.2069, 0.5987], ["Ho", "8d", 0.073, 0.3732, 0.8869], ["P", "8d", 0.1013, 0.4939, 0.1405], ["P", "8d", 0.1311, 0.0685, 0.9485], ["S", "8d", 0.0178, 0.3881, 0.098], ["S", "8d", 0.0339, 0.1237, 0.9135], ["S", "8d", 0.0676, 0.3255, 0.6704], ["S", "8d", 0.1483, 0.0727, 0.1064], ["S", "8d", 0.1492, 0.1059, 0.3901], ["S", "8d", 0.149, 0.4347, 0.2688], ["S", "8d", 0.1646, 0.4967, 0.5161], ["S", "8d", 0.1891, 0.2131, 0.8832]], "relaxed_in": "B3LYP", "starting_structure": "a measured one from the Crystallography Open Database", "before_relaxation": {"space_group": "Pbcn", "cell": {"a": 19.088, "b": 10.248, "c": 12.565}, "sites": [["Ba", "4c", 0, 0.1194, 0.25], ["Ba", "8d", 0.2275, 0.2105, 0.6114], ["Ho", "8d", 0.0733, 0.372, 0.8869], ["P", "8d", 0.1023, 0.4949, 0.1396], ["P", "8d", 0.131, 0.0621, 0.9515], ["S", "8d", 0.0157, 0.3869, 0.0988], ["S", "8d", 0.0315, 0.1194, 0.9145], ["S", "8d", 0.0691, 0.3194, 0.6691], ["S", "8d", 0.1469, 0.0697, 0.113], ["S", "8d", 0.1502, 0.1173, 0.3942], ["S", "8d", 0.1522, 0.4328, 0.2698], ["S", "8d", 0.1677, 0.494, 0.5137], ["S", "8d", 0.1921, 0.2078, 0.8853]]}}, "values": {"volume_Å3_per_atom": 27.04, "density_g_per_cm3": 3.39, "formation_energy_eV_per_atom": -1.334, "band_gap_eV": 3.85, "least_direct_gap_eV": 3.87, "magnetic_order_without_4f_moments": "none"}, "measured": ["The calculation began from the structure of COD 4000673 (Klawitter et al., Chemistry of Materials, 2005, doi:10.1021/cm051860n)."], "notes_on_the_results": {"notes": ["Relaxed Ba₃Ho₂P₄S₁₆: space group Pbcn, 100 atoms in the primitive cell, 27.04 Å³ per atom, 3.39 g/cm³", "Neighbours: Ba1 has 8 S at 3.35 to 3.53 Å [distorted BaS₈ cube]. Ba2 has 9 S at 3.27 to 3.75 Å. Ho has 8 S at 2.77 to 3.10 Å. P1 and P2 have 4 S at 2.01 to 2.09 Å. S1 and S3 have 1 P at 2.06 to 2.07 Å, 2 Ho at 2.85 to 3.10 Å and 1 Ba at 3.49 to 3.53 Å. S2 and S6 have 1 P at 2.01 to 2.06 Å, 1 Ho at 2.77 to 2.95 Å and 1 Ba at 3.35 to 3.64 Å. S4 has 1 P at 2.07 Å and 3 Ba (1 at 3.33, 1 at 3.42 and 1 at 3.50 Å). S5 has 1 P at 2.02 Å and 2 Ba at 3.27 and 3.46 Å. S7 and S8 have 1 P at 2.04 to 2.09 Å, 1 Ho at 2.82 to 2.85 Å and 2 Ba at 3.29 to 3.75 Å. The shortest Ba–P distance is 3.97 Å.", "Formation energy: −1.334 eV per atom, from bcc Ba (space group Im-3m), hcp Ho (space group P6_3/mmc, with weak antiferromagnetic 5d moments in B3LYP), black P (space group Cmce; measured enthalpies usually start from red P or else from white P, which lies higher) and orthorhombic S₈ (space group Fddd).", "Magnetism: no moments. Ho's 4f moment is left out, since its 4f electrons are held in the core.", "r²SCAN had relaxed the crystal to 25.23 Å³ per atom.", "Band gap (B3LYP): 3.85 eV, indirect, from Γ to a point near k = (0, 0.38, 0.27). At their nearest, the two edges' k-points lie 0.26 Å⁻¹ apart. The least direct gap is 3.87 eV, at a point near k = (0, 0, 0.17). On this structure r²SCAN's gap is 2.79 eV, and its least direct gap is 2.81 eV. Here k is in the reciprocal axes of the conventional cell."]}, "run_times": {"this_calculation": ["The learned potential PET-OMat, first guess at the structure, which DFT may not use (100 atoms): 23 s on 4 vCPUs (AMD EPYC).", "Our DFT code, r²SCAN single point, 4 runs (100 atoms): from 29 s (2 k-points) to 3.4 min (4 k-points, spin-polarised) on 16 vCPUs, summing to 5.8 min.", "Our DFT code, r²SCAN relaxation (100 atoms, 4 k-points, 7 steps): 45 s on 16 vCPUs (AMD EPYC).", "Our DFT code, B3LYP relaxation (100 atoms, 2 k-points, 11 steps): 4.2 h on 32 vCPUs (AMD EPYC).", "Our DFT code, r²SCAN single point with band energies, 3 runs (100 atoms, 4 k-points): from 92 s (bands at 20 k-points) to 3.5 min (bands at 19 k-points) on 16 vCPUs, summing to 8.1 min.", "Our DFT code, B3LYP single point with band energies (100 atoms, 2 k-points, bands at 2 k-points): 87 min on 32 vCPUs (AMD EPYC).", "Together these used 186 vCPU-hours."]}}